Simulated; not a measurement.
{"formula": "TaCrIr2", "space_group": "I4/mmm", "property": "plasma frequency and Fermi velocity", "method": {"name": "r²SCAN", "program": "The DFT code and BoltzTraP2 26.3.1", "known_error": "In our tests on 28 metals, its plasma frequencies missed the measured ones by 13% in the median and were mostly too high, most of all in the magnets Fe and FeSn, at 1.7 and 2.6 times the measured."}, "notes": ["BoltzTraP2 interpolated the bands from 1412 irreducible k-points. The sums over the Fermi surface are at 300 K, without spin–orbit coupling, averaged over magnetic domains. The plasma frequency is Drude's, unscreened. All electrons are taken to have one mean free path λ, which isn't calculated. Correlations that make electrons heavier are left out.", "These are the figures of the magnetic order that is given, and can change much with that order.", "The remaining notes are on the crystal's structure and ground state.", "r²SCAN puts the magnetic metals Cr, Fe and Co too low in energy beside many of their compounds, so one that has been made can seem unstable, most of all where that element is among its competing phases.", "r²SCAN can give a metal moments that are too large, or that the real one lacks, and can choose the wrong order."], "structure": {"cell": {"a": 4.022, "c": 7.385}, "sites": [["Ta", "2a", 0, 0, 0], ["Cr", "2b", 0, 0, 0.5], ["Ir", "4d", 0, 0.5, 0.25]], "relaxed_in": "r²SCAN", "starting_structure": "a calculated one from the Alexandria database"}, "values": {"plasma_frequency_eV": 3.43, "rms_fermi_velocity_1e5_m_per_s": 3.12, "resistivity_times_mean_free_path_1e-16_ohm_m2": 14.8, "lowest_plasma_frequency_eV": 3.11, "highest_plasma_frequency_eV": 3.58, "resistivity_times_mean_free_path_along_best_axis_1e-16_ohm_m2": 13.9, "resistivity_times_mean_free_path_along_worst_axis_1e-16_ohm_m2": 16.9}, "ground_state": {"method": "r²SCAN", "program": "dft", "energy_above_hull_meV_per_atom": 40, "magnetic_order": "antiferromagnetic"}, "notes_on_the_results": {"notes": ["The plasma frequency is 3.58 eV in the ab plane and 3.11 along c, with a root mean square of 3.43. On their own k-mesh, these sums have 0.69 states per eV and atom at the Fermi level.", "The resistivity times λ is 13.9 × 10⁻¹⁶ Ω m² in the ab plane and 16.9 along c, with a harmonic mean of 14.8."]}, "run_times": {"this_property": ["r²SCAN single point with band energies, 6 runs (8 atoms, 720 k-points, spin-polarised): from 32 s (bands at 163 k-points) to 78 s (bands at 320 k-points) on 16 vCPUs (Intel Xeon), summing to 5.0 min.", "BoltzTraP2, band interpolation and Boltzmann transport, 3 runs (8 atoms): from 5 s (12 bands, 163 irreducible k-points) to 16 s (12 bands, 1,412 irreducible k-points) on 4 vCPUs (AMD EPYC), summing to 29 s.", "Together these used 82 vCPU-minutes."]}}